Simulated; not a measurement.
{"film": "amorphous In–Ga–Zn oxide (In:Ga:Zn = 1:2:1)", "defect": "one added H", "method": "Plane-wave PAW DFT in VASP 6.6.1, with the potentials In_d, Ga_d_GW, Zn, O and H, at 450 eV, in a periodic amorphous cell of about 72 metal atoms, made self-consistent at the one k-point (¼, ¼, ¼). Each run begins with a rough one in PBEsol, which in a charged cell gives a BRMIX warning, as it starts from neutral atoms. Every run is a single point at a structure that r²SCAN relaxed in our DFT code, in a cell that a learned potential had quenched. A defect's structure is a minimum from a search about one site. It needn't be the lowest there, nor its charge the stable one. The cell has one defect for about 100 O, and a uniform background cancels any charge. Its O are matched to the perfect film's by the least movement, which also names any vacant site, and a distance from the defect is from the nearest of that site and its H. The O K edge is the absorption of X-rays by one O's 1s electron, in the dipole approximation, as the mean of three polarisations. The cell is made self-consistent, without spin, with a whole 1s electron or half of one taken from that O and from the cell, in the meta-GGA r²SCAN or LAK. With that density held, the empty levels are found at four special k-points. A line's energy is its level, plus the cost in total energy of the whole hole in the same functional, plus one constant for each method, which puts crystalline ZnO's highest peak at 537.6 eV, the median of seven published spectra, which span 1.1 eV. Lines are Gaussians, 1 eV wide at half height, and there are no vibrations or excitations of a second electron. Everything is for 528 to 548 eV. The edge is where the cross-section first reaches 0.25 Mb, the mean energy is weighted by it, and a peak is a maximum that stands out by 3% of the highest. An initial-state shift is the depth of r²SCAN's 1s level with no hole, less the mean in the perfect cell. For that, the levels of the half of the atoms that lie furthest from the defect are aligned with the perfect cell's. The O is the hydroxyl's, or at a vacancy the one within 4 Å whose level the vacancy changes most, up or down. It's compared with the O at the same site of the perfect film. A film's spectrum would be the mean over all its O. The initial-state shifts aren't corrected for the charged defect's periodic images or background. In, Ga and Zn count as bonded to O within 2.65, 2.35 and 2.5 Å, and to H within 2.45, 2.2 and 2.25, and H to O within 1.3.", "film's_making": "The film is modelled by 8 cubic, periodic and stoichiometric cells of 171 atoms, with no surface and no hydrogen of their own. A learned potential cooled each from a melt, at 10 K/ps from 1,900 to 700 K, at no pressure. r²SCAN relaxed the cells to zero pressure, though a cube keeps a shear stress of about 1 GPa, and aged them: it put a vacancy (neutral, and +2) or a proton at each O, or a hydride beside each metal atom, relaxed, undid that and relaxed again, and kept any form that was over 0.04 eV lower with no O–O or metal–metal bond. A wider search can still find lower ones. A sputtered or ALD film isn't made so, and its structure may differ.", "known_errors": "At three sites in r²SCAN with a whole hole, a 3×3×3 mesh in place of the four k-points changed the cross-section by 1% on average, and moved the edge and peaks by at most 0.1 eV, though a faint peak can come or go. No larger cell was tried, and no second code has repeated a spectrum.", "lab_check": "Six measured peaks of crystalline β-Ga₂O₃, In₂O₃ and Mg(OH)₂ were compared with our nearest ones. On the scale that we had fixed beforehand, from the highest peaks of ZnO and MgO, r²SCAN's with a whole hole were 1.0 eV off on average, or 30% of the peaks' spacing, which misses our bar of 15%. That matched different peaks of MgO, so after seeing the spectra we set the scale here on ZnO alone. On it the miss is 0.5 eV (15%) with a whole hole in either functional, which is no fresh test. Half a hole does as well on the oxides, but gives no separate first peak in the hydroxide. The heights weren't checked, and we found no measured spectrum of a film like these or of a defect.", "series": "O K edges: added H atoms in amorphous In–Ga–Zn oxide (In:Ga:Zn = 1:2:1)", "cell": {"name": "cell 2, site 98", "atoms_with_no_defect": "In18 Ga36 Zn18 O99", "side_Å": 12.88, "film's_density_g/cm³": 5.66}, "charge": "+1", "hydrogen_is": "a hydroxyl", "atoms_within_4_Å_of_the_defect_or_described_below,_by_their_numbers_in_this_cell,_xyz_in_Å": "H 171: 0.00 0.00 0.00; O 98: -0.25 -0.39 -0.89; O 87: 0.81 0.96 0.95; Ga 20: -1.94 -1.00 -1.30; Ga 49: 0.56 2.48 -0.16; In 15: 1.30 -1.66 -1.55; O 146: -1.17 -1.49 1.84; O 151: 2.42 -1.29 0.40; Ga 40: 2.54 0.22 1.36; O 100: -1.23 2.60 -0.47; O 82: -3.06 0.46 -1.09; Ga 41: -0.79 -3.11 0.86; O 164: -1.99 -2.66 -0.57; O 95: 1.32 0.10 -3.13; O 112: 0.76 -3.33 -0.21; Zn 55: -2.46 2.15 1.03; Ga 30: 0.13 -1.47 3.20; In 0: 0.65 1.97 2.87; O 141: 1.70 2.85 -1.56; Zn 67: -0.46 0.44 -3.71; Zn 69: -2.31 2.18 -2.03; O 145: -1.80 -1.07 -3.14; O 110: 1.95 -1.01 3.09; O 96: -0.43 0.38 3.83; Ga 28: -2.84 -0.98 2.47; O 160: 1.38 3.45 1.25", "O": "atom 98", "is": "a hydroxyl's O", "neighbours_(and_how_many_O_each_metal_has)": "Ga at 1.85 Å (4 O), In at 2.11 Å (6 O); H at 1.003 Å", "from_the_defect_Å": 1.0, "in_the_perfect_film": "Ga at 1.83 Å (4 O), In at 2.06 Å (5 O), Zn at 2.19 Å (5 O)", "moved_from_there_Å": 0.59, "initial-state_shift_in_r²SCAN_eV": 0.34, "of_which_the_change_from_the_perfect_film_eV": 0.77, "absorption_in_the_perfect_film": {"cross-section_in_Mb_at_every_0.5_eV_from_528_eV": {"r²SCAN, whole hole": "0.00 0.00 0.00 0.00 0.02 0.10 0.22 0.34 0.51 0.71 0.87 0.94 0.84 0.68 0.59 0.65 0.79 0.81 0.67 0.61 0.62 0.66 0.63 0.49 0.40 0.42 0.43 0.42 0.44 0.44 0.42 0.41 0.39 0.36 0.33 0.33 0.34 0.38 0.46 0.46 0.44", "r²SCAN, half a hole": "0.00 0.00 0.00 0.01 0.04 0.10 0.20 0.36 0.56 0.77 0.92 0.94 0.83 0.72 0.67 0.78 0.96 0.94 0.85 0.80 0.81 0.84 0.75 0.58 0.54 0.54 0.51 0.54 0.56 0.53 0.49 0.48 0.46 0.40 0.38 0.38 0.41 0.48 0.50 0.49 0.51", "LAK, whole hole": "0.00 0.00 0.00 0.00 0.03 0.12 0.23 0.35 0.52 0.71 0.87 0.90 0.78 0.64 0.56 0.63 0.77 0.77 0.64 0.59 0.60 0.64 0.61 0.48 0.40 0.42 0.42 0.41 0.42 0.42 0.41 0.40 0.38 0.35 0.33 0.33 0.34 0.38 0.45 0.45 0.44"}, "peaks_in_eV_(and_Mb)": {"r²SCAN, whole hole": "533.4 (0.94), 536.3 (0.83), 538.6 (0.66), 542.2 (0.44)", "r²SCAN, half a hole": "533.3 (0.95), 536.2 (0.98), 538.5 (0.84), 541.9 (0.56)", "LAK, whole hole": "533.3 (0.91), 536.2 (0.80), 538.6 (0.64), 540.7 (0.43)"}, "edge_eV": {"r²SCAN, whole hole": 531.14, "r²SCAN, half a hole": 531.18, "LAK, whole hole": 531.09}, "mean_energy_eV": {"r²SCAN, whole hole": 538.42, "r²SCAN, half a hole": 538.56, "LAK, whole hole": 538.41}}, "absorption_with_the_defect": {"cross-section_in_Mb_at_every_0.5_eV_from_528_eV": {"r²SCAN, whole hole": "0.00 0.00 0.00 0.00 0.00 0.00 0.00 0.00 0.01 0.03 0.09 0.23 0.46 0.66 0.69 0.58 0.49 0.52 0.65 0.76 0.82 0.88 1.29 1.86 1.65 1.08 0.80 0.63 0.51 0.43 0.43 0.45 0.49 0.48 0.43 0.41 0.40 0.39 0.38 0.37 0.38", "r²SCAN, half a hole": "0.00 0.00 0.00 0.00 0.00 0.00 0.00 0.01 0.03 0.05 0.12 0.25 0.43 0.60 0.63 0.52 0.46 0.47 0.54 0.64 0.68 0.69 0.78 0.90 1.14 1.55 1.73 1.44 1.00 0.73 0.65 0.65 0.64 0.58 0.57 0.54 0.52 0.51 0.49 0.51 0.50", "LAK, whole hole": "0.00 0.00 0.00 0.00 0.00 0.00 0.00 0.00 0.01 0.03 0.08 0.20 0.42 0.63 0.69 0.60 0.52 0.54 0.66 0.76 0.81 0.86 1.23 1.79 1.61 1.03 0.77 0.63 0.53 0.44 0.42 0.44 0.47 0.48 0.43 0.41 0.40 0.40 0.39 0.37 0.37"}, "peaks_in_eV_(and_Mb)": {"r²SCAN, whole hole": "534.8 (0.70), 539.6 (1.89), 544.2 (0.49)", "r²SCAN, half a hole": "534.8 (0.64), 540.9 (1.73)", "LAK, whole hole": "534.9 (0.69), 539.6 (1.84), 544.3 (0.48)"}, "edge_eV": {"r²SCAN, whole hole": 533.55, "r²SCAN, half a hole": 533.51, "LAK, whole hole": 533.63}, "mean_energy_eV": {"r²SCAN, whole hole": 540.01, "r²SCAN, half a hole": 540.69, "LAK, whole hole": 540.03}}, "change_from_the_perfect_film_eV": {"edge": {"r²SCAN, whole hole": 2.42, "r²SCAN, half a hole": 2.33, "LAK, whole hole": 2.54}, "mean energy": {"r²SCAN, whole hole": 1.59, "r²SCAN, half a hole": 2.13, "LAK, whole hole": 1.62}}, "run_times": ["r²SCAN ground state, with core levels and field gradients, in VASP, 2 runs (171 to 172 atoms): 745 to 746 s each on 16 vCPUs (AMD EPYC, Intel Xeon).", "r²SCAN single point with a core hole, and its absorption at that density, in VASP, 2 runs (171 to 172 atoms): 2,196 to 2,378 s each on 16 vCPUs (AMD EPYC, Intel Xeon).", "r²SCAN single point with half a core hole, and its absorption at that density, in VASP, 2 runs (171 to 172 atoms): 1,985 to 2,395 s each on 16 vCPUs (AMD EPYC, Intel Xeon).", "LAK single point with a core hole, and its absorption at that density, in VASP, 2 runs (171 to 172 atoms): 1,996 to 2,297 s each on 16 vCPUs (AMD EPYC, Intel Xeon).", "LAK ground state, with core levels and field gradients, in VASP, 2 runs (171 to 172 atoms): 517 to 1,288 s each on 16 vCPUs (AMD EPYC)."]}